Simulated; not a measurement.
{"formula": "Eu2YTaO7", "space_group": "Cmcm", "property": "band gap", "method": {"name": "HSE06, without phonons or spin–orbit coupling", "program": "dft", "known_error": "We have no test on trivalent europium, whose empty 4f level may set the gap, and in our tests on three chalcogenides of divalent europium, whose gaps start from 4f levels, HSE06 was 1 to 1.5 eV narrower than the measured gap."}, "notes": ["HSE06 with spin–orbit coupling isn't set up here for magnets.", "Spin–orbit coupling, which is left out, splits a partly filled f shell, and may change this gap markedly.", "Coordinates of k are in the reciprocal axes of the conventional cell.", "The remaining notes are on the crystal's structure and ground state.", "r²SCAN puts Eu's filled 4f levels too high, which narrows the gap of a compound of divalent Eu or closes it, and its volume can be 5% too small. It also binds trivalent Eu too weakly, by about 0.6 eV for each Eu atom beyond its usual error, in our test against measurement.", "r²SCAN can choose the wrong magnetic order, or give one to a crystal that really has none."], "caution": "The crystal's structure or ground state is in some doubt; see the notes after the results.", "values": {"band_gap_eV": 3.16, "gap_type": "direct", "valence_top_at": "zone-boundary point k = (0, 1, 0)", "conduction_bottom_at": "zone-boundary point k = (0, 1, 0)", "least_direct_gap_eV": 3.16, "band_gap_with_spin_orbit_eV": null}, "structure": {"cell": {"a": 7.374, "b": 10.702, "c": 7.581}, "sites": [["Eu", "8g", 0.235, 0.2666, 0.25], ["Y", "4a", 0, 0, 0], ["Ta", "4b", 0, 0.5, 0], ["O", "4c", 0, 0.1348, 0.25], ["O", "4c", 0, 0.4414, 0.25], ["O", "4c", 0, 0.876, 0.25], ["O", "16h", 0.199, 0.3779, 0.5294]], "relaxed_in": "r²SCAN", "starting_structure": "a guess, made by putting other elements into another crystal's structure, and relaxing or resizing it with learned potentials"}, "ground_state": {"method": "r²SCAN", "program": "dft", "energy_above_hull_meV_per_atom": 34, "band_gap_eV": 0.34, "band_gap_with_spin_orbit_eV": 0.34, "magnetic_order": "ferromagnetic", "kind_of_order_is_decided_in_this_method": false}, "notes_on_the_results": {"notes": ["Both edges belong to the majority spin.", "The conduction bands are as low at a point near k = (0, 0.73, 0), to within 0.01 eV.", "The remaining notes are on the crystal's structure and ground state.", "Its Eu has a moment of about 6 μB, which marks it as trivalent, or nearly so. The real trivalent ion has no moment in its ground state, since its orbital moment, which is left out here, cancels its spin. r²SCAN also puts its one empty majority-spin 4f level at or just above the Fermi level, which closes any real gap or makes it far too narrow.", "The magnetic order is undecided, since the lowest states are too close to rank with confidence.", "The gap depends on the order: in r²SCAN and on the same k-points, another state, with opposed spins and no net moment, has a gap that is 0.18 eV wider."]}, "run_times": {"this_property": ["HSE06 single point with band energies (22 atoms, 36 k-points, bands at 4 k-points, spin-polarised): 55 s on 16 vCPUs (Intel Xeon)."]}}